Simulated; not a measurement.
{"film": "amorphous Ga–Zn oxide (Ga:Zn = 2:1)", "defect": "a doubly ionised oxygen vacancy", "series": "Oxygen vacancies in whole cells of amorphous In–Ga–Zn oxides, from film to film", "method": "Plane-wave PAW DFT in our DFT code, at the one k-point (¼, ¼, ¼) and at the film's own fixed lattice. r²SCAN found the structures, with the middle of a smooth cutoff at 330 eV in the searches and then at 540 eV. HSE06, DD-PBE0 and HISS are single points at those structures, at 510 eV. DD-PBE0 has 1/ε∞ = 0.313 of exact exchange, by the film's calculated ε∞, and HISS is a double range-separated hybrid. An even number of electrons was relaxed without spin, and then tested for a lower magnetic state in r²SCAN, but not in the hybrids. \"HSE06, relaxed\" has each structure converged again in HSE06. The search alone was at the k-point (½, ½, ½). A site is named by the metals about its O in the perfect film. A vacancy's site is the O's place that is left over when all O are matched to those by the least movement. The vacancy was relaxed at every O, and again with each near O halfway into it. Further starts came from a learned potential, which relaxed nine hard shakes at every O, and annealed the 16 lowest sites for 16 ps at up to 900 K. The neutral vacancy was relaxed at every O and about the lowest ionised forms, with metals drawn together, but had no anneal of its own, which may raise the level. A neutral form counts only if it keeps its electrons, though one that gives them to the conduction band may lie lower. A minimum or a hop wasn't kept if its atoms that move over 0.5 Å (16 or more, for a neutral form) form a chain across the cell, and so join their own images. A glass can relax for good when it's disturbed. So at low or limiting minima the defect was undone and the film relaxed, and any gain of over 0.05 eV was added back there, and at each minimum that is nearer to that film than to the first. That test can miss a gain, so a low site may still owe some of its depth to one. It can also find a gain that a form hadn't taken, which puts that form too high. A vacancy's O was put back in its own place and in other holes, 24 of them for the lowest sites. A minimum's chain across the cell was counted from the first film. But once the search had ended, up to two refused minima of charge +2 were tested further, if they lay over 0.05 eV under the lowest and had no chain as counted from a film that had relaxed for good. Each was kept if it stayed that low after more tests for a gain, and also after allowing for its change against plain vacancies in a cell four times as large. A gain that those tests found was also added back at any kept minimum that is nearer to its film than to every earlier one. The table's energies are r²SCAN single points at 540 eV on the search's structures. An O's lowest minimum may also be one that the search for hops came upon, and the low sites were searched hardest. The cell's lowest were relaxed again at 540 eV. A linear fit of ours, of the hybrids' energies to interatomic distances, then picked any further minima of charge +2 that a hybrid might put under the lowest, and up to three of those were converged too. One was passed over if it lay in another relaxed film, or if its own or a neighbour's undoing showed a gain in r²SCAN, or by that fit one of over half its depth in a hybrid. No value is the fit's. A formation energy has the Fermi level at the same method's conduction edge, with the atoms at rest, counts O from ½O₂ and H from ½H₂, and has Kumagai and Oba's correction for a charge's images, as the mean over the cell's converged structures at that charge. The level is the Fermi level at which the lowest forms that were found at the two charges tie, wherever they lie in the cell. It's counted from that edge, so one in the gap is negative. Lengths, charges and harmonic wavenumbers are r²SCAN's. In, Ga and Zn count as bonded to O within 2.65, 2.35 and 2.5 Å, and to H within 2.45, 2.2 and 2.25. A bond to O is broken or made if it passes that by 0.15 Å on both sides.", "film's_making": "The film is modelled by 8 cubic, periodic and stoichiometric cells of 168 atoms, with no surface and no hydrogen of their own. A learned potential cooled each from a melt, at 10 K/ps from 1,900 to 700 K, at no pressure. r²SCAN relaxed the cells to zero pressure, though a cube keeps a shear stress of about 1 GPa, and aged them: it put a vacancy (neutral, and +2) or a proton at each O, or a hydride beside each metal atom, relaxed, undid that and relaxed again, and kept any form that was over 0.04 eV lower with no O–O or metal–metal bond. A wider search can still find lower ones. A sputtered or ALD film isn't made so, and its structure may differ.", "known_errors": "In six cells of different compositions, r²SCAN's search for the ionised vacancy went on with more starts at every O, about 65% more hops and a longer anneal at 1,000 K, which lowered the lowest site in two, by 0.05 and 0.15 eV (2 and 10% of the long-range barrier). None of those cells was of lowered density. A minimum that is nearer to several relaxed films than to the first takes the greatest of their gains, which may be too much. At the search's own sites every method takes r²SCAN's gain, which the lowest has in about a third of the cells. Some of a site's depth in a hybrid may be a gain of the film's that r²SCAN lacks. The remaining tests were of defects at single sites in such films. Forms in five compositions were relaxed again in cells eight times as large, in r²SCAN at the lower cutoff and with no new search. Some bare vacancies then gave their electrons to the band, and fell by 0.4 to 1.5 eV (30% of r²SCAN's gap or more), so the small cell can hold forms that a film wouldn't. They were all three neutral ones whose filled level lay within 0.3 eV of the conduction edge, three of 13 from there to 0.7, and seven of nine at +1 within 0.6, but none of 13 deeper forms. With electrons kept at the defect, 39 levels moved by 0.05 eV (root mean square; 4% of that gap), and 81 formation energies by 0.06, but 20 others, in which more than five atoms move over 0.5 Å, by 0.18 (15%). At the same structures, 16 r²SCAN levels differed in VASP by 0.04 eV, and 40 formation energies by 0.07 (root mean squares; 3 and 5% of the gap). From each method's conduction edge, 29 levels lay on average 0.57 eV higher in r²SCAN than in the RPA with G₀W₀'s edge, and 0.40 higher in HSE06 (19 and 14% of G₀W₀'s gap). DD-PBE0's and HISS's differed from the RPA's by 2 and 5% of it (root mean squares), though their gaps are 17% wider.", "lab_check": "We found no measured thermodynamic level or formation energy of this defect in an amorphous film, so those and their trends with composition are unchecked. In crystalline ZnO, each method makes the vacancy deep, with no stable +1 charge, as is observed. Its filled level's depth there was 32% (1.0 eV) less than its absorption peak's energy in HSE06, which misses our bar of 0.8 eV, and 9 to 11% less in DD-PBE0 and HISS. With no bar set, 53 neutral vacancies' filled levels in amorphous InGaZnO₄ were compared with the mean optical depths of states in two sorts of transistor, which were put down to vacancies only by comparison with DFT. On average HSE06's were 17 and 31% too shallow, DD-PBE0's 36 and 13% too deep, and HISS's within 15%. HSE06's gap of amorphous InGaZnO₄ is 21% under measured ones, and DD-PBE0's and HISS's are 8 to 9% over.", "cell": {"name": "cell 1", "atoms": "Ga48 Zn24 O96", "side_Å": 12.83, "film's_density_g/cm³": 5.08, "defects_per_cm³": "5e+20"}, "table_in_r²SCAN": {"columns": "the O that was taken out and its metals; after a plain relaxation, the O whose place is vacant, the furthest move of an atom in Å and the energy; and the energy of the lowest minimum that was found with the first O's place vacant. Energies are in eV, over the table's lowest.", "rows": ["72 Ga3 72 0.8 3.72 3.72", "73 Ga2Zn 73 1.0 0.83 0.63", "74 Ga3 74 1.4 3.16 2.89", "75 Ga2Zn 107 2.8 0.64 2.77", "76 Ga2Zn 76 0.8 2.74 1.70", "77 Ga2Zn 77 1.8 2.80 2.71", "78 Ga3 78 1.3 1.78 1.29", "79 Ga3 79 1.0 3.62 3.62", "80 Ga2Zn 107 2.2 0.64 2.34", "81 Ga2Zn2 81 1.3 2.21 2.21", "82 GaZn2 82 0.8 3.07 3.07", "83 GaZn2 83 1.5 2.77 2.64", "84 Ga3 84 0.9 2.69 2.69", "85 Ga3 119 1.8 2.48 2.59", "86 Ga3 141 2.0 2.69 3.01", "87 Ga2Zn 87 0.7 4.16 3.21", "88 Ga2Zn 88 1.2 2.94 2.09", "89 Ga2 89 0.6 3.69 2.91", "90 Ga2Zn 90 1.1 1.53 1.53", "91 Ga2Zn 91 1.1 3.82 3.82", "92 Ga2Zn 92 1.5 2.65 2.29", "93 Ga2Zn 93 0.9 2.42 2.39", "94 Ga2Zn2 94 0.8 1.85 1.20", "95 Ga3 95 0.8 3.51 3.28", "96 Ga2Zn 96 1.0 2.54 2.33", "97 GaZn2 97 1.2 1.72 1.72", "98 Ga2Zn 98 0.6 2.57 2.48", "99 GaZn3 99 0.7 1.75 1.75", "100 Ga2Zn2 100 1.0 1.27 1.11", "101 Ga2Zn 101 1.2 2.43 2.43", "102 Ga2Zn 102 1.4 3.66 3.37", "103 Ga3 103 1.1 3.81 3.36", "104 Ga2Zn2 104 1.2 1.34 1.34", "105 Ga2Zn2 105 0.5 2.38 2.38", "106 Ga2Zn 107 1.7 1.44 1.13", "107 Ga2Zn 107 1.2 0.64 0.64", "108 Ga2Zn 108 1.2 0.35 0.00", "109 Ga3 109 0.9 2.50 1.89", "110 Ga2Zn 126 1.9 3.18 none", "111 Ga2Zn 107 1.9 0.64 1.91", "112 Ga2Zn 112 0.9 1.45 1.12", "113 Ga2Zn 113 0.8 1.69 1.57", "114 Ga3 114 0.9 3.25 3.25", "115 Ga2Zn2 115 0.5 2.86 2.86", "116 Ga3 116 1.0 2.13 1.80", "117 GaZn3 117 1.8 2.38 2.38", "118 GaZn2 118 0.7 2.03 1.84", "119 GaZn2 119 0.9 1.83 1.83", "120 Ga2Zn 120 1.1 2.21 1.75", "121 GaZn2 121 0.8 2.27 2.00", "122 Ga2Zn 122 0.9 2.35 2.35", "123 Ga2Zn 123 1.2 1.74 1.74", "124 Ga3 124 1.0 4.56 4.49", "125 GaZn2 125 0.5 2.17 1.24", "126 Ga2Zn2 126 1.4 1.50 1.38", "127 Ga2Zn 127 1.4 1.96 0.81", "128 Ga2Zn2 128 0.8 2.39 0.72", "129 Ga2Zn 129 0.7 3.23 2.84", "130 GaZn3 159 2.5 0.11 0.64", "132 GaZn2 132 1.1 2.03 2.03", "133 Ga2Zn2 133 0.7 2.45 1.90", "134 Ga3 134 1.2 2.79 2.79", "135 Ga3 135 0.9 1.86 1.59", "136 Ga3 136 0.7 3.27 2.19", "137 GaZn2 137 0.9 2.27 2.11", "138 GaZn2 138 0.9 2.21 2.21", "139 Ga2Zn 139 0.8 4.08 4.08", "140 Ga3 158 1.8 2.68 3.44", "141 Ga3 141 0.9 3.34 2.30", "142 Ga2Zn 142 1.4 2.05 2.05", "143 Ga3Zn 143 0.6 2.55 2.33", "144 Ga3 144 1.3 2.20 2.20", "145 Ga3 145 0.9 1.76 1.20", "146 GaZn3 146 1.0 1.01 0.49", "147 Ga2Zn 147 1.0 0.90 0.46", "148 Ga2Zn 148 1.2 3.86 3.62", "149 Ga3 149 0.9 2.73 2.68", "150 Ga2Zn 150 1.4 2.51 2.51", "151 Ga3 126 1.6 2.55 3.54", "152 Ga2Zn 152 0.9 2.28 2.05", "153 Ga2Zn2 158 2.2 1.55 3.88", "154 Ga2Zn2 154 0.9 2.97 2.64", "155 Ga2Zn 155 1.1 1.89 1.72", "156 GaZn2 156 1.1 2.30 1.48", "157 Ga3 157 1.3 3.04 3.04", "158 Ga2Zn 158 1.0 1.55 1.09", "159 Ga2Zn2 159 1.2 0.11 0.11", "160 Ga3 160 1.0 1.52 0.82", "161 Ga2Zn 161 1.0 3.17 2.65", "162 Ga2Zn 162 0.8 2.40 2.29", "163 Ga3 163 0.9 2.30 2.02", "164 Ga2Zn 158 2.7 1.55 1.74", "165 Ga2Zn 165 1.0 1.31 0.78", "166 Ga2Zn 166 0.8 2.66 2.28", "167 Ga2Zn 167 0.9 2.84 2.84"], "after_a_plain_relaxation": {"mean_eV": 2.31, "standard_deviation_eV": 0.92, "mean_by_metals_eV": {"GaZn3": "1.31 at 4 sites", "Ga2Zn2": "1.91 at 12 sites", "Ga2Zn": "2.20 at 41 sites", "GaZn2": "2.24 at 11 sites", "Ga3": "2.80 at 25 sites"}}}, "O_whose_plain_relaxation_failed_or_spanned_the_cell": {"Ga2Zn": 1}, "cell's_gap_eV": {"r²SCAN": 2.09, "HSE06": 3.31, "DD-PBE0": 4.66, "HISS": 4.27, "HSE06, relaxed": 3.34}, "lowest_at_charge_+2": [{"site": "O 108 (Ga2Zn)", "its_metals_in_the_perfect_film_(and_how_many_O_each_has)": "Ga at 1.79 Å (4 O), Zn at 1.90 Å (4 O), Ga at 1.96 Å (5 O)", "film's_change": {"furthest_move": "Ga by 1.83 Å", "move_over_0.5_Å": "1 Ga, 2 O and 2 Zn", "bonds_broken": "2 Ga–O and 2 Zn–O", "bonds_made": "3 Ga–O and 2 Zn–O"}, "atoms_within_3.5_Å_xyz": "O 0.31 0.75 2.05; Zn -1.48 0.23 1.78; Ga 1.27 1.77 0.92; O 2.57 0.59 0.20; O -2.21 1.50 0.43; O 1.52 -1.45 -1.72; O -1.31 -0.61 -2.54; O 0.75 2.89 -0.37; Ga 2.71 0.01 -1.50; Ga 0.34 -1.23 -3.13; O 2.06 -1.67 2.14; Ga 1.16 -0.49 3.18; O 0.49 -3.39 0.43", "formation_energy_eV": {"r²SCAN": 2.82, "HSE06": 3.16, "DD-PBE0": 4.32, "HISS": 4.15, "HSE06, relaxed": 3.21}}, {"site": "O 108 (Ga2Zn)", "its_metals_in_the_perfect_film_(and_how_many_O_each_has)": "Ga at 1.79 Å (4 O), Zn at 1.90 Å (4 O), Ga at 1.96 Å (5 O)", "film's_change": {"furthest_move": "Ga by 1.79 Å", "move_over_0.5_Å": "2 Ga, 6 O and 3 Zn", "bonds_broken": "3 Ga–O and 3 Zn–O", "bonds_made": "3 Ga–O and 4 Zn–O"}, "atoms_within_3.5_Å_xyz": "Zn -1.35 0.13 1.33; O 0.26 0.75 2.00; Ga 1.30 1.78 0.91; O 2.58 0.57 0.20; O -2.25 1.47 0.24; O 1.55 -1.41 -1.73; O -1.31 -0.56 -2.48; O 0.79 2.89 -0.39; Ga 2.75 0.05 -1.52; Ga 0.33 -1.24 -3.10; O 0.48 -3.32 0.41; O 1.97 -1.64 2.26; O -2.88 -0.93 1.64; Ga 1.06 -0.43 3.26", "formation_energy_eV": {"r²SCAN": 2.85, "HSE06": 3.11, "DD-PBE0": 4.25, "HISS": 4.05, "HSE06, relaxed": 3.16}}, {"site": "O 108 (Ga2Zn)", "its_metals_in_the_perfect_film_(and_how_many_O_each_has)": "Ga at 1.79 Å (4 O), Zn at 1.90 Å (4 O), Ga at 1.96 Å (5 O)", "film's_change": {"furthest_move": "Ga by 1.80 Å", "move_over_0.5_Å": "2 Ga, 6 O and 2 Zn", "bonds_broken": "3 Ga–O and 2 Zn–O", "bonds_made": "3 Ga–O and 3 Zn–O"}, "atoms_within_3.5_Å_xyz": "Zn -1.35 0.12 1.34; O 0.27 0.73 2.00; Ga 1.30 1.77 0.92; O 2.58 0.57 0.21; O -2.24 1.46 0.25; O 1.53 -1.44 -1.71; O -1.30 -0.59 -2.50; O 0.77 2.88 -0.37; Ga 2.74 0.02 -1.51; Ga 0.35 -1.23 -3.11; O 0.48 -3.34 0.44; O 1.98 -1.67 2.23; O -2.87 -0.94 1.65; Ga 1.09 -0.46 3.24", "formation_energy_eV": {"r²SCAN": 2.88, "HSE06": 3.13, "DD-PBE0": 4.26, "HISS": 4.04, "HSE06, relaxed": 3.19}}, {"site": "O 159 (Ga2Zn2)", "its_metals_in_the_perfect_film_(and_how_many_O_each_has)": "Ga at 1.83 Å (4 O), Zn at 2.01 Å (4 O), Zn at 2.06 Å (5 O), Ga at 2.19 Å (5 O)", "film's_change": {"furthest_move": "Zn by 1.86 Å", "move_over_0.5_Å": "4 Zn, 1 Ga and 7 O", "bonds_broken": "3 Ga–O and 6 Zn–O", "bonds_made": "2 Ga–O and 4 Zn–O"}, "atoms_within_3.5_Å_xyz": "O -1.32 -1.37 -0.55; Ga -2.26 0.16 -0.17; Zn -0.33 -0.41 2.25; O -1.64 0.76 1.49; O 1.51 -0.10 -1.79; Zn 0.24 -1.53 -1.77; Ga 2.73 -0.08 -0.47; O 2.27 -1.33 0.91; O -1.97 1.47 -1.49; O -0.31 -2.33 1.96; Ga -0.94 -2.96 0.33; O 1.37 0.56 2.77; O 2.97 1.51 0.49; O 0.67 -3.27 -0.64", "formation_energy_eV": {"r²SCAN": 2.97, "HSE06": 3.21, "DD-PBE0": 4.28, "HISS": 3.91, "HSE06, relaxed": 3.26}}], "lowest_at_charge_0,_from_216_starts": [{"site": "O 89 (Ga2)", "trapped_electrons": {"in_a_bond_whose_level_is_mixed_with_r²SCAN's_highest_valence_state,_or_lies_under_it": "Ga with 3 O (and gains 0.52 e), Ga with 3 O (and gains 0.70 e)", "closest_of_those_metals": "Ga–Ga at 2.50 Å, against 3.18 in the perfect film"}, "film's_change": {"furthest_move": "Ga by 0.39 Å"}, "atoms_within_3.5_Å_xyz": "Ga 1.32 -0.49 -0.27; Ga -1.05 -0.43 -1.09; O 1.75 -1.12 1.49; O -2.40 -1.13 0.09; O -1.75 1.17 -1.64; O 2.64 0.78 -0.82; Zn 0.42 -0.32 2.83; O -1.06 -1.48 2.48; O 2.19 -1.82 -1.35; O -1.16 -1.73 -2.41; Ga -1.66 -2.55 1.13; O -0.24 -3.40 0.25", "formation_energy_eV": {"r²SCAN": 2.91, "HSE06": 2.76, "DD-PBE0": 2.87, "HISS": 3.13, "HSE06, relaxed": 2.75}}, {"site": "O 108 (Ga2Zn)", "trapped_electrons": {"of_the_highest_filled_level": "Ga with 3 O has 27% (and gains 0.81 e), Zn with 3 O has 21% (and gains 0.39 e)", "closest_of_those_metals": "Ga–Zn at 2.37 Å, against 3.19 in the perfect film"}, "film's_change": {"furthest_move": "Ga by 0.57 Å", "move_over_0.5_Å": "1 Ga"}, "atoms_within_3.5_Å_xyz": "Ga -0.40 -1.07 -0.86; Zn -1.25 0.00 1.08; Ga 1.23 1.77 1.03; O 0.20 0.89 2.30; O 1.37 -1.57 -1.35; O 2.52 0.62 0.24; O -2.22 1.55 0.30; O -1.30 -0.52 -2.47; Ga 2.54 -0.13 -1.44; O 0.70 2.88 -0.27; O -1.47 -2.70 -1.12; O 2.01 -1.64 2.13; Ga 1.12 -0.51 3.23", "formation_energy_eV": {"r²SCAN": 3.01, "HSE06": 2.85, "DD-PBE0": 2.95, "HISS": 3.18, "HSE06, relaxed": 2.84}}], "level_(+2/0)_from_the_conduction_edge_eV": {"r²SCAN": 0.04, "HSE06": -0.18, "DD-PBE0": -0.69, "HISS": -0.39, "HSE06, relaxed": -0.2}, "methods_agree_on_its_sign": false, "notes": ["The defect was undone at 51 minima of charge +2, and the film gained under 0.05 eV at each."], "run_times": ["rough r²SCAN relaxations of a search, in our DFT code, 12 runs (167 atoms): 464 to 636 s each on 8 vCPUs (AMD EPYC, Intel Xeon).", "rough r²SCAN relaxations of a search, in our DFT code, 112 runs (167 to 168 atoms): 7 to 53 s each on one H200.", "relaxations with a learned potential, and not DFT, 2 runs (167 atoms): 89 to 99 s each on one shared H100.", "anneals by molecular dynamics, and relaxations with a learned potential, and not DFT, 2 runs (167 atoms): 205 to 364 s each on one shared H100.", "r²SCAN single points at the search's sites, with the search for lower states, in our DFT code, 7 runs (167 atoms): 33 to 79 s each on one H200.", "r²SCAN relaxation and single point, in our DFT code, 11 runs (167 to 168 atoms): 10 to 16 s each on one H200.", "single points in HSE06, DD-PBE0, HISS, with the search for lower states, in our DFT code, 20 runs (167 to 168 atoms): 34 to 42 s each on one H200.", "HSE06 relaxation and single point, in our DFT code, 11 runs (167 to 168 atoms): 18 to 25 s each on one H200.", "single points in r²SCAN, HSE06, DD-PBE0, HISS, with the search for lower states, in our DFT code (168 atoms): 130 s on one H200.", "single points in HSE06, with the search for lower states, in our DFT code (168 atoms): 34 s on one H200.", "the whole cell's rough r²SCAN force constants, by finite differences, in our DFT code, 16 runs (167 atoms): 100 to 123 s each on one H200.", "r²SCAN saddle search and single point, in our DFT code, 9 runs (167 atoms): 11 to 15 s each on one H200.", "HSE06 saddle search and single point, in our DFT code, 9 runs (167 atoms): 22 to 33 s each on one H200.", "the molecule O₂ in each method, in our DFT code (2 atoms): 43 s on one H200."]}